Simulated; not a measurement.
{"material": "amorphous B₆₉H₂₅Si₆ at 1.876 g/cm³", "family": "covalent amorphous films", "design": {"base": "B", "second": "H", "second_percent": 25, "third": "Si", "third_percent": 6, "fourth": null, "fourth_percent": 0, "packing": 87}, "nominal_atomic_percent": {"B": 69.0, "H": 25.0, "Si": 6.0}, "method": "One cell of this glass, which learned potentials quenched from the melt and DFT then relaxed. One cell's values scatter about the glass's. Springs hindered gas molecules from forming while it was hot, and where there is Si they also hinder any O from bonding to C or H. The density is an input. So fast a quench leaves far more dangling bonds than a real film has, and the composition may really crystallise or unmix. VASP then calculated the cells in r²SCAN+rVV10 at one k-point, without spin. A cell counts as relaxed if no force is over 0.15 eV/Å. A learned potential proposes how the ions follow a strain or a field, and directions in which it slides are pinned. That can leave one cell's modulus a fifth too high. The moduli are Voigt's averages, an upper bound. Neighbours are counted within 0.4 Å of the sum of their covalent radii but not across four-membered rings, and their means are over the atoms other than hydrogen. The mean bond length averages each kind of bond's median, and leaves out bonds to hydrogen. The formation energy is from the elements' crystals and molecules, whose runs had their own cutoff and k-meshes, with no correction. The electrons' responses are plain r²SCAN's. The spectrum is of independent electrons on a finer mesh, with the empty bands raised by HSE06's shift. The index is at 633 nm, from ε∞ in a finite field, with that spectrum's dispersion. A defect's absorption can pull a cell's index below √ε∞.", "check_against_measurements": {"summary": "Against measurements on deposited films, at their measured densities, this method's mean error, and its root-mean-square error in a change, were: Young's modulus 15% high and 31% (9 cases, and 4 with no value); index 31% high and 76% (10 cases, and 7 with no value); dielectric constant κ 4% low and 23% (13 cases, and 1 with no value). Over amorphous materials of all sorts, they were 1% high and 2% for 50 bond lengths, and 1% high and 13% for 53 coordination numbers. The index did no better than predicting no change. No formation energy or thermal conductivity was compared.", "properties": {"Young's modulus": {"bar": "missed, with an error in a change of 31%, against a bar of 22% and 143% for predicting no change", "least_change_taken_as_resolved": "37%"}, "dielectric constant κ": {"bar": "missed, with an error in a change of 23%, against a bar of 15% and 40% for predicting no change", "least_change_taken_as_resolved": "27%"}, "mean bond length": {"bar": "missed, with an error in a change of 2.7% among films, against a bar of 2% and 22% for predicting no change", "least_change_taken_as_resolved": "4%"}, "mean coordination number": {"bar": "missed, with an error in a change of 13% (15% among films), against a bar of 10% and 69% for predicting no change", "least_change_taken_as_resolved": "17%"}}, "failed": {"refractive index": "an error in a change of 76%, against a bar of 3.5% and 18% for predicting no change"}}, "atoms_in_the_cell": {"B": 84, "H": 30, "Si": 7}, "density_g_per_cm3": 1.876, "mean_coordination": 5.857, "mean_bond_length_angstrom": 1.799, "formation_energy_ev_per_atom": 0.13, "pressure_gpa": 2.185, "refractive_index": 2.842, "electronic_dielectric_constant": 7.887, "hse06_gap_between_levels_at_gamma_ev": 1.158, "failures": ["It gave no ions' response. The learned potential, which proposes the ions' moves, kept sliding into other minima.", "It gave no elastic constants. The learned potential, which proposes the ions' moves, kept sliding into other minima."], "structure_from_the_learned_potential": {"cubic_cell_side_angstrom": 10.015, "positions_angstrom": {"B": [[6.664, 3.488, 2.225], [1.182, 6.309, 6.632], [6.745, 7.196, 10.006], [7.328, 8.67, 5.653], [0.364, 6.738, 3.79], [0.233, 3.358, 1.329], [9.733, 0.871, 0.325], [5.584, 8.243, 0.868], [8.312, 5.8, 5.573], [2.981, 2.405, 7.779], [4.406, 5.393, 0.136], [3.608, 6.7, 9.315], [5.541, 1.413, 5.199], [1.48, 3.409, 5.407], [8.711, 2.322, 9.485], [7.738, 5.661, 3.918], [3.965, 0.926, 4.754], [6.966, 6.976, 4.879], [3.07, 4.194, 7.713], [6.237, 6.898, 1.771], [6.624, 4.379, 3.73], [8.077, 9.787, 8.115], [4.922, 5.738, 1.767], [8.422, 7.433, 6.163], [0.554, 8.285, 4.489], [6.362, 7.09, 8.208], [9.779, 8.1, 2.851], [5.62, 4.531, 9.271], [4.79, 1.123, 1.865], [9.994, 3.013, 8.225], [1.346, 2.333, 4.045], [0.161, 2.718, 2.856], [5.234, 4.407, 2.705], [9.964, 6.71, 5.547], [7.413, 2.835, 3.653], [8.119, 1.055, 6.961], [7.428, 1.433, 8.517], [8.409, 2.646, 7.653], [9.264, 8.971, 5.608], [7.976, 9.76, 4.475], [5.831, 5.455, 7.826], [6.831, 1.352, 4.177], [0.146, 3.765, 4.294], [8.994, 6.267, 2.823], [2.25, 3.35, 8.943], [4.706, 6.8, 7.808], [9.582, 9.599, 3.911], [8.16, 8.964, 2.914], [6.857, 8.527, 3.976], [5.302, 0.564, 3.588], [2.238, 4.708, 6.216], [8.989, 2.57, 4.011], [0.113, 2.232, 5.269], [5.119, 2.757, 2.166], [8.249, 0.476, 9.663], [6.091, 5.679, 0.513], [4.208, 5.187, 8.419], [3.897, 8.057, 0.512], [1.332, 1.924, 8.219], [0.529, 2.336, 9.807], [4.06, 3.339, 3.394], [5.122, 7.694, 9.293], [6.277, 3.15, 5.052], [3.086, 3.148, 6.288], [4.286, 2.718, 5.116], [7.372, 7.164, 3.002], [3.472, 2.215, 2.162], [2.974, 2.124, 3.858], [9.475, 9.971, 7.02], [0.033, 1.261, 3.833], [6.57, 9.633, 6.963], [1.156, 0.682, 9.446], [9.757, 9.587, 8.945], [3.448, 6.428, 1.131], [7.072, 0.658, 5.711], [6.495, 1.639, 2.462], [4.978, 4.325, 4.443], [6.997, 5.639, 9.071], [3.573, 0.661, 3.025], [9.468, 5.381, 4.324], [9.95, 1.763, 6.887], [0.969, 0.3, 7.731], [7.376, 8.179, 7.468], [4.562, 7.432, 2.019]], "H": [[1.85, 9.701, 7.217], [3.843, 1.654, 8.134], [3.394, 0.201, 5.504], [1.49, 6.276, 3.383], [9.929, 8.455, 9.286], [5.736, 3.373, 9.426], [8.54, 7.564, 7.47], [2.874, 9.749, 2.811], [6.046, 9.36, 1.051], [2.508, 6.905, 8.914], [1.68, 8.58, 4.742], [6.026, 4.91, 6.751], [7.312, 3.918, 1.334], [5.716, 9.16, 3.709], [9.85, 0.632, 1.492], [6.273, 1.656, 8.67], [9.76, 5.971, 9.864], [7.813, 7.723, 0.069], [8.146, 3.057, 0.191], [5.89, 6.663, 5.276], [4.223, 7.308, 6.842], [3.372, 6.884, 4.414], [8.106, 5.279, 8.944], [4.787, 0.651, 0.79], [5.491, 9.697, 7.457], [4.238, 7.908, 3.041], [0.342, 8.264, 1.821], [3.155, 8.963, 0.424], [1.943, 7.143, 6.989], [2.117, 0.284, 10.0]], "Si": [[3.529, 5.54, 4.991], [1.874, 5.434, 1.811], [0.977, 4.823, 7.908], [9.688, 5.308, 1.193], [2.28, 3.234, 0.913], [7.525, 0.157, 1.438], [7.527, 4.044, 6.436]]}}, "structure_relaxed_by_dft": {"cubic_cell_side_angstrom": 10.015, "positions_angstrom": {"B": [[6.691, 3.491, 2.162], [1.191, 6.256, 6.656], [6.89, 7.279, 0.009], [7.31, 8.655, 5.66], [0.337, 6.777, 3.894], [0.336, 3.347, 1.335], [9.736, 0.816, 0.287], [5.591, 8.217, 0.881], [8.307, 5.8, 5.605], [3.023, 2.373, 7.762], [4.557, 5.556, 0.044], [3.53, 6.699, 9.271], [5.537, 1.478, 5.175], [1.349, 3.252, 5.514], [8.729, 2.293, 9.539], [7.767, 5.603, 3.935], [3.941, 0.972, 4.72], [6.996, 6.909, 4.929], [3.114, 4.19, 7.667], [6.301, 6.911, 1.778], [6.618, 4.339, 3.744], [8.01, 9.847, 8.085], [5.01, 5.709, 1.742], [8.448, 7.497, 6.158], [0.393, 8.289, 4.66], [6.394, 7.158, 8.241], [9.629, 8.042, 2.896], [5.706, 4.577, 9.22], [4.88, 1.152, 1.878], [9.971, 3.034, 8.242], [1.345, 2.308, 4.052], [0.181, 2.692, 2.853], [5.252, 4.381, 2.671], [9.951, 6.627, 5.599], [7.313, 2.723, 3.66], [8.07, 1.133, 6.961], [7.408, 1.446, 8.536], [8.387, 2.699, 7.693], [9.118, 9.103, 5.609], [7.842, 9.776, 4.456], [5.892, 5.531, 7.781], [6.776, 1.12, 4.069], [0.125, 3.737, 4.315], [9.034, 6.217, 2.889], [2.401, 3.39, 8.927], [4.741, 6.865, 7.816], [9.479, 9.582, 3.926], [8.062, 8.953, 2.943], [6.79, 8.427, 4.021], [5.253, 0.489, 3.66], [2.207, 4.586, 6.179], [8.925, 2.549, 4.002], [0.03, 2.204, 5.272], [5.175, 2.792, 1.951], [8.234, 0.447, 9.681], [6.126, 5.793, 0.415], [4.262, 5.214, 8.354], [3.893, 7.977, 0.536], [1.345, 1.959, 8.239], [0.555, 2.279, 9.793], [3.788, 3.621, 3.23], [5.146, 7.385, 9.446], [6.092, 3.297, 5.132], [3.109, 3.116, 6.267], [4.305, 2.754, 5.119], [7.451, 7.142, 3.009], [3.525, 2.201, 2.096], [3.018, 2.171, 3.806], [9.426, 0.026, 7.014], [10.007, 1.214, 3.824], [6.507, 9.761, 6.929], [1.175, 0.679, 9.389], [9.745, 9.61, 8.883], [3.481, 6.316, 1.157], [7.036, 0.81, 5.693], [6.551, 1.712, 2.34], [4.933, 4.341, 4.361], [7.11, 5.696, 9.023], [3.616, 0.657, 2.988], [9.477, 5.348, 4.373], [9.929, 1.804, 6.922], [0.935, 0.33, 7.666], [7.333, 8.287, 7.469], [4.586, 7.38, 2.035]], "H": [[1.812, 9.756, 7.117], [3.861, 1.598, 8.133], [3.336, 0.308, 5.505], [1.455, 6.57, 3.542], [9.915, 8.463, 9.165], [5.85, 3.415, 9.352], [8.495, 7.583, 7.458], [2.88, 9.778, 2.731], [5.945, 9.371, 0.962], [2.4, 6.818, 8.923], [1.502, 8.617, 4.956], [5.994, 5.037, 6.672], [7.373, 4.09, 1.396], [5.628, 8.925, 3.835], [9.871, 0.571, 1.455], [6.255, 1.664, 8.699], [0.116, 6.033, 0.07], [7.974, 7.77, 0.131], [8.193, 3.013, 0.283], [5.916, 6.593, 5.309], [4.298, 7.469, 6.893], [3.282, 6.816, 4.371], [8.248, 5.362, 8.943], [4.862, 0.697, 0.785], [5.441, 9.712, 7.45], [4.249, 7.84, 3.062], [0.207, 8.237, 1.872], [3.211, 8.931, 0.427], [2.062, 7.036, 6.885], [2.143, 0.263, 9.925]], "Si": [[3.268, 5.373, 4.672], [2.135, 5.123, 2.065], [1.012, 4.783, 7.923], [9.909, 5.29, 1.354], [2.318, 3.081, 0.821], [7.482, 0.135, 1.438], [7.437, 4.12, 6.495]]}}, "run_times": ["melt and quenches on learned NEPs in LAMMPS, and an anneal on PET-MAD-S 1.6, 6 runs (119 to 122 atoms): 7,757 to 9,946 s each on 4 vCPUs (AMD EPYC).", "r²SCAN+rVV10 relaxation in VASP, 6 runs (119 to 122 atoms): 357 to 863 s each on 16 vCPUs (AMD EPYC, Intel Xeon).", "r²SCAN response to a field in VASP, 3 runs (119 to 122 atoms): 825 to 1,260 s each on 16 vCPUs (AMD EPYC).", "r²SCAN+rVV10 force constants in VASP, 2 runs (119 to 122 atoms): 350 to 499 s each on 16 vCPUs (AMD EPYC, Intel Xeon).", "r²SCAN+rVV10 elastic constants in VASP, 4 runs (119 to 122 atoms): 706 to 1,082 s each on 16 vCPUs (AMD EPYC, Intel Xeon).", "HSE06 levels in VASP, 4 runs (119 to 122 atoms): 48 to 148 s each on 16 vCPUs (AMD EPYC, Intel Xeon).", "r²SCAN optical spectrum in VASP, 4 runs (119 to 122 atoms): 239 to 310 s each on 16 vCPUs (AMD EPYC).", "r²SCAN+rVV10 force constants in VASP, with no result: 254 s on 16 vCPUs (Intel Xeon).", "r²SCAN+rVV10 elastic constants in VASP, with no result, 2 runs: 479 to 791 s each on 16 vCPUs (AMD EPYC).", "r²SCAN response to a field in VASP, with no result: 54 s on 16 vCPUs (Intel Xeon)."]}